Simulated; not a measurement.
{"formula": "SrIF", "space_group": "P4/nmm", "property": "spin–orbit splittings at the band edges", "method": {"name": "r²SCAN with spin–orbit coupling", "program": "dft", "known_error": "In our tests on 11 semiconductors with no atom heavier than tellurium, r²SCAN's split-off energies were typically 5% under the measured ones (in Carrier and Wei, arXiv:cond-mat/0403409), while its gaps are usually too narrow, and its spin splittings have had only one test against measurement (Sakano et al., arXiv:1205.3005)."}, "notes": ["The bands, and so the gap, were made self-consistent with spin–orbit coupling, with no atom moved.", "The crystal has an inversion, which with time reversal keeps every level twofold, so no band's spins are split.", "The remaining notes are on the crystal's structure and ground state.", "The gap of a halide in r²SCAN+rVV10 is typically 25 to 35% too narrow, by our tests.", "With spin–orbit coupling a gap in r²SCAN+rVV10 is usually too narrow, so it needn't be nearer the real one than the gap without."], "caution": "The crystal's structure or ground state is in some doubt; see the notes after the results.", "structure": {"origin_choice": 2, "cell": {"a": 4.245, "c": 8.784}, "sites": [["Sr", "2c", 0.25, 0.25, 0.1505], ["I", "2c", 0.25, 0.25, 0.6682], ["F", "2a", 0.75, 0.25, 0]], "relaxed_in": "r²SCAN+rVV10", "starting_structure": "a calculated one from the Materials Project"}, "values": {"r²SCAN_gap_without_the_coupling_eV": 5.02, "r²SCAN_gap_with_the_coupling_eV": 4.69, "valence_top_at": "Γ", "conduction_bottom_at": "Γ", "valence_spin_splitting_meV": 0, "valence_spin_splitting_coefficient_α_eV_Å": 0, "conduction_spin_splitting_meV": 0, "conduction_spin_splitting_coefficient_α_eV_Å": 0}, "ground_state": {"method": "r²SCAN+rVV10", "program": "dft", "energy_above_hull_meV_per_atom": 0, "magnetic_order": "none"}, "notes_on_the_results": {"notes": ["Without the coupling, the valence edge at Γ has three levels within 170 meV. With it, the second pair of levels there lies 139 meV lower than the first, and the third 517 meV lower. The closest fit to one threefold level has a split-off energy of 424 meV. That doesn't count as a value, since without the coupling another level lies 438 meV lower, and the coupling here may be strong enough to mingle the two.", "Without the coupling, the conduction edge at Γ has three levels within 210 meV. With it, the second pair of levels there lies 3.0 meV higher than the first, and the third 214 meV higher. The closest fit to one threefold level has a split-off energy of 1.2 meV. That doesn't count as a value, since unrelated levels can fit so small an energy by chance.", "The remaining notes are on the crystal's structure and ground state.", "Learned potentials relaxed some other structures of this formula and put them higher, and DFT didn't calculate them, so one may still be lower."]}, "run_times": {"this_property": ["r²SCAN single point, 2 runs (6 atoms): 6 s (216 k-points) and 7 s (64 k-points) on 4 vCPUs (Intel Xeon).", "r²SCAN single point with band energies, 2 runs (6 atoms, 64 k-points): 6 s (bands at 3 k-points) and 7 s (bands at 63 k-points) on 4 vCPUs (Intel Xeon).", "r²SCAN+SOC single point with band energies (6 atoms, 64 k-points, with a search for the band edges over many further k-points): 10 s on 16 vCPUs (AMD EPYC).", "Together these used 4.4 vCPU-minutes."]}}